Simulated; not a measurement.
{"formula": "Sr5MgZn2", "space_group": "I4/mcm", "property": "Bader charges", "method": {"name": "r²SCAN, with Bader's analysis of the density", "program": "our DFT code", "known_error": "In our tests on over 100 crystals, our DFT code's and VASP's mean charges of an element differed by 0.01 e in the median, and by about 0.3 e at most, in perchlorates, where our DFT code's match a calculation with all the electrons."}, "notes": ["Sites are numbered by element in the order of the structure's list, and are given only where an element's atoms differ by 0.05 e or more.", "A Bader charge is not an oxidation state: in a salt it's usually smaller, and in an alloy it also counts how the atoms share the space.", "Our own script averages the atoms' charges, and gives any maximum of the density on a bond between two like atoms of a non-metal or metalloid to those atoms."], "caution": "Some of these results are doubtful; see the notes after them.", "values": {"mean_charges_e": null}, "structure": {"cell": {"a": 8.718, "c": 16.266}, "sites": [["Sr", "4c", 0, 0, 0], ["Sr", "16l", 0.1688, 0.6688, 0.14], ["Mg", "4a", 0, 0, 0.25], ["Zn", "8h", 0.3908, 0.8908, 0]], "relaxed_in": "r²SCAN", "starting_structure": "a calculated one from the Alexandria database"}, "ground_state": {"method": "r²SCAN", "program": "our DFT code", "energy_above_hull_meV_per_atom": 17, "magnetic_order": "ferromagnetic", "kind_of_order_is_decided_in_this_method": false}, "notes_on_the_results": {"notes": ["A run for this analysis departs from the ground state's: a moment differs by 0.19 μB. So one of the two isn't converged, or they are in different states. For that reason its figures, which follow, don't count as the crystal's values.", "Bader charges, in e, as each element's mean: Sr +1.11, Mg −2.29 and Zn −1.64.", "Where an element's atoms differ, their charges by site are: Sr1 +1.07 and Sr2 +1.13.", "The atoms' regions have mean volumes, in Å³, of: Sr 28.1, Mg 75.8 and Zn 46.5.", "The remaining notes are on the crystal's structure and ground state.", "The magnetic order is undecided, since a rougher run with opposed spins, which are slight within the atomic spheres, ended near or below parallel spins and wasn't followed up. DFT often gives a metal weak moments that the real one lacks, so this one's may not be real."]}, "run_times": {"this_property": ["Our DFT code, r²SCAN single point with Bader charges, 2 runs (16 atoms, 147 k-points, spin-polarised): 84 to 89 s each on 16 vCPUs (AMD EPYC)."]}}